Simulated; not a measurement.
{"formula": "K4BeP2", "space_group": "R-3m", "property": "band gap", "method": {"name": "HSE06, without phonons or spin–orbit coupling, but for the values that name the coupling", "program": "dft", "known_error": "In our tests on 150 semiconductors to which it gave 1 to 4 eV, HSE06 missed the measured gap by 0.3 eV on average, and was up to about 1 eV too narrow in ionic ones."}, "notes": ["Coordinates of k are in the reciprocal axes of the conventional cell."], "values": {"band_gap_eV": 1.89, "gap_type": "indirect", "valence_top_at": "zone-boundary point k = (0.5, 0, 0.5)", "conduction_bottom_at": "Γ", "least_direct_gap_eV": 1.93, "least_direct_gap_at": "Γ", "band_gap_with_spin_orbit_eV": 1.89}, "structure": {"cell": {"a": 5.529, "c": 25.056}, "sites": [["K", "6c", 0, 0, 0.2085], ["K", "6c", 0, 0, 0.3761], ["Be", "3a", 0, 0, 0], ["P", "6c", 0, 0, 0.0791]], "relaxed_in": "r²SCAN+rVV10", "starting_structure": "a measured one from the Crystallography Open Database"}, "ground_state": {"method": "r²SCAN+rVV10", "program": "dft", "energy_above_hull_meV_per_atom": 0, "band_gap_eV": 1.53, "magnetic_order": "none"}, "notes_on_the_results": {"notes": ["Spin–orbit coupling doesn't change the gap in r²SCAN on this structure, and so is taken not to change HSE06's."]}, "run_times": {"this_property": ["HSE06 single point with band energies (7 atoms, 49 k-points, bands at 3 k-points): 10 s on 16 vCPUs (AMD EPYC).", "r²SCAN single point, 2 runs (7 atoms): 3 s (49 k-points) and 6 s (196 k-points) on 4 vCPUs (AMD EPYC).", "r²SCAN single point with band energies, 2 runs (7 atoms, 49 k-points): 3 s (bands at 9 k-points) and 7 s (bands at 36 k-points) on 4 vCPUs (AMD EPYC).", "r²SCAN+SOC single point with band energies (7 atoms, 49 k-points, with a search for the band edges over many further k-points): 8 s on 16 vCPUs (AMD EPYC).", "Together these used 6.1 vCPU-minutes.", "Of these, the runs added for a study of the band edges with spin–orbit coupling (methods run: r²SCAN, r²SCAN+SOC) used 3.4 vCPU-minutes.", "A calculation may also rest on runs that weren't added for it."]}}